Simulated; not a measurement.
{"formula": "K3Pu2O5F2", "space_group": "I4/mmm", "property": "relaxed structure and formation energy", "method": {"name": "r²SCAN", "program": "dft", "known_error": "On compounds of Pa to Cm in our tests, with or without rVV10, it missed over 50 measured formation enthalpies by 0.07 to 0.08 eV per atom and 147 volumes by 2.2% on average."}, "notes": ["A learned potential took the relaxation's first steps, and DFT finished it. No distortion of lower symmetry was looked for, except any that an order of spins or orbitals brings, so the crystal may be unstable against one.", "The values with spin–orbit coupling rest on a further run, with no atom moved and the spins started along c. All the others leave it out. With Pa to Cm we haven't tested the coupling's effect on the formation energy against measurement, and it can differ much between functionals and between programs.", "The hull is built from a list of measured and predicted phases of these elements, in the same method. Most of those were relaxed by a learned potential and then loosely by DFT, which in a few left the potential's cell as it was.", "In our tests the cohesive energies of Th to Cm missed by up to 1 eV per atom.", "The density takes Pu's mass number as 244.", "A label such as K1 counts that element's sites, in the structure's order.", "The formation energy is relative to bcc K, distorted δ-Pu (not its usual form, antiferromagnetic in r²SCAN, unlike the real metal), O₂ molecules and F₂ molecules.", "Our list of phases has no other structure of this formula, so none was compared.", "A partly filled 5f shell has several states in r²SCAN, and a calculation can end in one that is up to 0.1 eV per atom above the lowest, with another gap and another ranking of the magnetic orders.", "The moments on plutonium are the spins alone, without the orbital moment, which opposes the spin and is usually as large or larger. The real moments on plutonium, and their order, may be quite different, or they may vanish.", "Plutonium has no stable isotope, so this crystal is radioactive.", "r²SCAN can give a metal moments that are too large, or that the real one lacks, and can choose the wrong order."], "caution": "Some of these results are doubtful; see the notes after them.", "structure": {"cell": {"a": 4.272, "c": 22.457}, "sites": [["K", "2a", 0, 0, 0], ["K", "4e", 0, 0, 0.1864], ["Pu", "4e", 0, 0, 0.4048], ["O", "2b", 0, 0, 0.5], ["O", "8g", 0, 0.5, 0.0996], ["F", "4e", 0, 0, 0.3023]], "relaxed_in": "r²SCAN", "before_relaxation": {"source": "a calculated one from the Alexandria database", "space_group": "I4/mmm", "cell": {"a": 4.285, "c": 22.824}, "sites": [["K", "2a", 0, 0, 0], ["K", "4e", 0, 0, 0.1873], ["Pu", "4e", 0, 0, 0.406], ["O", "2b", 0, 0, 0.5], ["O", "8g", 0, 0.5, 0.0984], ["F", "4e", 0, 0, 0.3028]]}}, "values": {"formation_energy_eV_per_atom": -2.94, "energy_above_hull_meV_per_atom": 101, "cohesive_energy_eV_per_atom": 5.02, "band_gap_eV": 0.0, "states_at_fermi_level_per_eV_per_atom": 0.93, "unenhanced_sommerfeld_coefficient_mJ_per_K2_per_mol_of_atoms": 2.19, "density_g_per_cm3": 5.86, "volume_Å3_per_atom": 17.07, "magnetic_order": "antiferromagnetic", "kind_of_order_is_decided_in_this_method": true, "net_moment_μB_per_formula_unit": 0.0, "formation_energy_with_spin_orbit_eV_per_atom": -2.986, "band_gap_with_spin_orbit_eV": 0.0, "states_at_fermi_level_with_spin_orbit_per_eV_per_atom": 0.92, "dimensions_of_bonding": 3, "is_polar": false, "nearest_neighbours_Å": {"Pu–O": 2.14, "Pu–F": 2.3, "K–F": 2.6, "K–O": 2.89}, "neighbours": {"K1": "12 O (4 at 3.02 and 8 at 3.09 Å) [KO₁₂ cuboctahedron]", "K2": "5 F (1 at 2.60 and 4 at 3.03 Å) and 4 O at 2.89 Å", "Pu": "5 O at 2.14 Å and 1 F at 2.30 Å [PuO₅F octahedron]", "O1": "2 Pu at 2.14 Å (180° apart) and 4 K at 3.02 Å", "O2": "2 Pu at 2.14 Å (175° apart) and 4 K (2 at 2.89 and 2 at 3.09 Å)", "F": "1 Pu at 2.30 Å and 5 K (1 at 2.60 and 4 at 3.03 Å)"}, "shortest_distances_of_other_pairs_Å": {"K–Pu": 3.65}, "lowest_mixture_of_other_formulas": [{"formula": "PuO2", "space_group": "Fm-3m", "share_of_atoms": 0.375, "formation_energy_eV_per_atom": -3.581, "structure_is_from": "the Materials Project"}, {"formula": "KF", "space_group": "Fm-3m", "share_of_atoms": 0.333, "formation_energy_eV_per_atom": -2.929, "structure_is_from": "the Materials Project"}, {"formula": "K2PuO4", "space_group": "I4/mmm", "share_of_atoms": 0.292, "formation_energy_eV_per_atom": -2.475, "structure_is_from": "the Materials Project"}], "energy_above_that_mixture_meV_per_atom": 101}, "notes_on_the_results": {"notes": ["The states at the Fermi level are averaged over about 0.1 eV. Its bands overlap so little that this average may be what gives it most of them, so they and the Sommerfeld coefficient are only rough.", "Through its 5 O and 1 F, Pu shares corners with 5 Pu (Pu–O–Pu 175 to 180°). That count leaves out K.", "Any gap is under 0.05 eV, as the valence and conduction bands touch or nearly do. r²SCAN puts the filled 5f levels of plutonium too high and the empty ones too low, which can close a gap. Such salts are usually insulators, so the real crystal may well have a gap."]}, "run_times": {"relaxation_and_ground_state": ["The learned potential PET-OMat, first guess at the structure, which DFT may not use (12 atoms): 10 s on 4 vCPUs (AMD EPYC).", "r²SCAN single point, 7 runs (spin-polarised): from 27 s (12 atoms, 49 k-points) to 43 s (24 atoms, 50 k-points, light settings) on 4 vCPUs (Intel Xeon), summing to 4.2 min.", "r²SCAN single point, 6 runs (spin-polarised): from 35 s to 2.7 min (both of those: 24 atoms, 100 k-points, light settings) on 16 vCPUs (Intel Xeon), summing to 7.8 min.", "r²SCAN relaxation, 2 runs (spin-polarised): 65 s (12 atoms, 243 k-points, 8 steps) and 5.0 min (24 atoms, 100 k-points, 5 steps) on 16 vCPUs (Intel Xeon).", "r²SCAN single point with band energies (24 atoms, 224 k-points, bands at 102 k-points, spin-polarised): 3.4 min on 16 vCPUs (Intel Xeon).", "r²SCAN single point with density of states (24 atoms, 60 k-points, 480-point k-mesh for the density of states, spin-polarised): 73 s on 16 vCPUs (Intel Xeon).", "r²SCAN+SOC single point with density of states (24 atoms, 60 k-points, 480-point k-mesh for the density of states): 19 min on 16 vCPUs (Intel Xeon).", "Together these used 10 vCPU-hours."]}}